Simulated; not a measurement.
{"formula": "Tm2Fe12P7", "space_group": "P-6", "property": "Bader charges", "method": {"name": "r²SCAN, with Bader's analysis of the density", "program": "our DFT code", "known_error": "In our tests on ten compounds of lanthanides with 4f in the core, our DFT code's charge on the lanthanide was 0.03 to 0.08 e higher than VASP's, and no other element's differed by more."}, "notes": ["Sites are numbered by element in the order of the structure's list, and are given only where an element's atoms differ by 0.05 e or more.", "A range is over the atoms of one site, which the magnetic order or its distortion makes unlike.", "A Bader charge is not an oxidation state: in a salt it's usually smaller, and in an alloy it also counts how the atoms share the space.", "Our own script averages the atoms' charges, and gives any maximum of the density on a bond between two like atoms of a non-metal or metalloid to those atoms.", "Electrons between the atoms, as in an electride, count as an atom's unless the density has a maximum there.", "The remaining notes are on the crystal's structure and ground state.", "Tm is calculated as trivalent, with its 4f electrons held in the core, so their moment and levels are left out. Its PAW file is pslibrary's, regenerated with an added f projector that was set by agreement with VASP.", "r²SCAN puts the magnetic metals Cr, Fe and Co too low in energy beside many of their compounds, so one that has been made can seem unstable, most of all where that element is among its competing phases.", "r²SCAN can give a metal moments that are too large, or that the real one lacks, and can choose the wrong order."], "caution": "The crystal's structure or ground state is in some doubt; see the notes after the results.", "structure": {"cell": {"a": 9.205, "c": 3.536}, "sites": [["Tm", "1a", 0, 0, 0], ["Tm", "1d", "1/3", "2/3", 0.5], ["Fe", "3j", 0.0961, 0.3834, 0], ["Fe", "3j", 0.3942, 0.2222, 0], ["Fe", "3k", 0.0581, 0.7697, 0.5], ["Fe", "3k", 0.5406, 0.1153, 0.5], ["P", "1e", "2/3", "1/3", 0], ["P", "3j", 0.0766, 0.6202, 0], ["P", "3k", 0.2621, 0.055, 0.5]], "relaxed_in": "r²SCAN", "starting_structure": "a calculated one from the Materials Project"}, "values": {"mean_charges_e": {"Tm": 1.63, "Fe": 0.34, "P": -1.05}, "charges_of_unlike_sites_e": {"Fe1": 0.29, "Fe2": {"from": 0.15, "to": 0.23}, "Fe3": 0.25, "Fe4": 0.64, "P1": -0.84, "P2": -1.09, "P3": {"from": -1.12, "to": -1.04}}, "mean_basin_volumes_Å3": {"Tm": 13.4, "Fe": 10.5, "P": 15.2}}, "ground_state": {"method": "r²SCAN", "program": "our DFT code", "energy_above_hull_meV_per_atom": 25, "magnetic_order_without_4f_moments": "antiferromagnetic", "kind_of_order_is_decided_in_this_method": false}, "notes_on_the_results": {"notes": ["The remaining notes are on the crystal's structure and ground state.", "The magnetic order is undecided, since the lowest states are too close to rank with confidence.", "In its magnetic order, a distortion strains the crystal by up to 0.4% and shifts atoms by up to 0.05 Å, which is averaged out in the structure that is given."]}, "run_times": {"this_property": ["Our DFT code, r²SCAN single point with Bader charges (42 atoms, 252 k-points, spin-polarised): 15 min on 16 vCPUs (AMD EPYC)."]}}